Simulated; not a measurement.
{"formula": "Tl3Y3TiS8", "space_group": "R-3m", "property": "orbital make-up of the electronic states", "method": {"name": "r²SCAN+rVV10, with Löwdin's projections of the states", "program": "our DFT code", "known_error": "In our tests on 61 crystals, our DFT code and VASP agreed within 0.05 eV on a centre and 1 point on a share nine times in ten, but another choice of orbitals often changes a share by 10 to 60% of itself, and typically moves a centre by 0.1 eV, or by 0.3 for an early metal's d and 0.7 for a metal's p."}, "notes": ["Our DFT code projects the states on free atoms' orbitals, made orthogonal by Löwdin's method, and our own script averages over energy, so counts and shares are approximate.", "A shell's centre is the mean energy of the middle 80% of its filled states, over all its element's atoms, and its marks are the means around their 10% and 90% points. Its count includes its share of the bonds, so a formally empty shell has one too.", "Energies are from the valence-band top, and states are counted down to −17 eV. A shell may have gaps between its marks, so its centre is a mean and needn't be a level. Weight in a distant band can pull a mark far out, and the centre too.", "The shares of the highest filled and the lowest empty state are means over any states that are degenerate with them. Those within 0.3 eV can differ, since a flatter band nearby can outweigh that state.", "The rest of the states lies in shells that aren't named, such as most elements' outer s, or in no orbital, as between the atoms. Most metals' empty p shells aren't projected on, so their neighbours' counts and shares take in part of that weight.", "The d shell of Y is wide enough to take in part of the neighbours' states, so its weight in the filled states can be too high.", "These states are calculated without spin–orbit coupling, which would split Tl 6p.", "The remaining notes are on the crystal's structure and ground state.", "Without spin–orbit coupling, a narrow gap in r²SCAN+rVV10 of a compound of Sb, Te, Hg or Tl can be too wide as well as too narrow."], "structure": {"cell": {"a": 7.756, "c": 22.466}, "sites": [["Tl", "9d", 0.5, 0, 0.5], ["Y", "9e", 0.5, 0, 0], ["Ti", "3a", 0, 0, 0], ["S", "6c", 0, 0, 0.2661], ["S", "18h", 0.1525, 0.8475, 0.0631]], "relaxed_in": "r²SCAN+rVV10", "starting_structure": "a calculated one from the Alexandria database"}, "values": {"filled_shells": {"Tl 6s": {"electrons_per_atom": 1.9, "centre_eV": -4.55, "lower_mark_eV": -6.2, "upper_mark_eV": -1.3}, "Tl 6p": {"electrons_per_atom": 0.9, "centre_eV": null, "lower_mark_eV": null, "upper_mark_eV": -2.1}, "Y 4d": {"electrons_per_atom": 1.8, "centre_eV": null, "lower_mark_eV": null, "upper_mark_eV": -1.7}, "Ti 3d": {"electrons_per_atom": 2.5, "centre_eV": -3.11, "lower_mark_eV": null, "upper_mark_eV": -1.9}, "S 3p": {"electrons_per_atom": 4.7, "centre_eV": -2.69, "lower_mark_eV": -4.3, "upper_mark_eV": -1.3}}, "shares_within_0.3_eV_of_the_valence_band_top_percent": {"S 3p": 74, "Tl 6s": 20, "Ti 3d": 2, "Y 4d": 1, "Tl 6p": 1, "the rest": 2}, "shares_within_0.3_eV_of_the_conduction_band_bottom_percent": {"Ti 3d": 74, "Y 4d": 9, "S 3p": 9, "Tl 6p": 4, "Tl 6s": 1, "the rest": 4}, "shares_of_the_highest_filled_state_percent": {"S 3p": 77, "Tl 6s": 21, "the rest": 2}, "shares_of_the_lowest_empty_state_percent": {"Ti 3d": 69, "Y 4d": 15, "Tl 6p": 9, "S 3p": 3, "the rest": 3}}, "ground_state": {"method": "r²SCAN+rVV10", "program": "our DFT code", "energy_above_hull_meV_per_atom": 40, "magnetic_order": "none"}, "notes_on_the_results": {"notes": ["Part of Tl 6p lies far down, among the s bands, which pull its lower mark down to −12.6 eV, and can pull its centre too, which comes out at −5.27 eV, so neither is given as a value.", "Part of Y 4d lies far down, among the s bands, which pull its lower mark down to −12.5 eV, and can pull its centre too, which comes out at −4.04 eV, so neither is given as a value.", "Part of Ti 3d lies far down, among the s bands, which pull its lower mark down to −7.2 eV, so that isn't given as a value."]}, "run_times": {"this_property": ["Our DFT code, r²SCAN+rVV10 single point with density of states (15 atoms, 5×5×5 k-mesh, 9×9×9 k-mesh for the density of states): 34 s on 16 vCPUs (Intel Xeon)."]}}